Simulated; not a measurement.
{"formula": "Na3Dy2HoS6", "space_group": "C2/m", "property": "electric field gradients and quadrupole couplings", "method": {"name": "r²SCAN", "program": "our DFT code", "known_error": "In our tests on 74 crystals, 83 quadrupole couplings of various elements lay typically 10% from the measured ones, and within 25% four times in five, though small ones can be far off."}, "notes": ["The gradients are for atoms at rest. Vzz is the tensor's principal value of largest size. A coupling is the size of eQVzz/h, for the isotope's tabulated quadrupole moment Q (Stone, IAEA, INDC(NDS)-0833, 2021). A site's number counts its element's sites in the structure's order.", "Any hyperfine field from the 4f moments of Dy and Ho is left out.", "The remaining notes are on the crystal's structure and ground state.", "Dy and Ho are calculated as trivalent, with their 4f electrons held in the core, so those moments and levels are left out. Their PAW files are pslibrary's, regenerated with an added f projector that was set by agreement with VASP.", "The gap in r²SCAN is usually too narrow, but the 4f levels that are left out, above all Pr's and Tb's, can really lie inside a wide gap, and make the real one narrower still."], "values": {"sites": {"Na1": {"Vzz_1e21_V_per_m2": -0.153, "asymmetry": 0.17, "Vzz_axis": "at 48° to its shortest bond (to S)", "isotope": "23Na", "quadrupole_coupling_size_MHz": 0.384, "highest_NQR_line_MHz": 0.193}, "Na2": {"Vzz_1e21_V_per_m2": -0.15, "asymmetry": 0.06, "Vzz_axis": "at 48° to its shortest bond (to S)", "isotope": "23Na", "quadrupole_coupling_size_MHz": 0.377, "highest_NQR_line_MHz": 0.189}, "Dy": {"Vzz_1e21_V_per_m2": null}, "Ho": {"Vzz_1e21_V_per_m2": null}, "S1": {"Vzz_1e21_V_per_m2": 0.079, "asymmetry": 0.58, "isotope": "33S", "quadrupole_coupling_size_MHz": 0.133, "highest_NQR_line_MHz": 0.07}, "S2": {"Vzz_1e21_V_per_m2": 0.078, "asymmetry": 0.29, "isotope": "33S", "quadrupole_coupling_size_MHz": 0.132, "highest_NQR_line_MHz": 0.067}}}, "structure": {"cell": {"a": 6.863, "b": 11.888, "c": 7, "beta": 109.08}, "sites": [["Na", "2a", 0, 0, 0], ["Na", "4g", 0, 0.3333, 0], ["Dy", "4h", 0, 0.1666, 0.5], ["Ho", "2d", 0, 0.5, 0.5], ["S", "4i", 0.2438, 0, 0.7278], ["S", "8j", 0.2421, 0.3339, 0.7279]], "relaxed_in": "r²SCAN", "starting_structure": "a calculated one from the Alexandria database"}, "ground_state": {"method": "r²SCAN", "program": "our DFT code", "energy_above_hull_meV_per_atom": 0, "magnetic_order_without_4f_moments": "none"}, "notes_on_the_results": {"notes": ["In 10²¹ V/m², Vzz comes out as +3.1 (asymmetry 0.01) at Dy and +2.82 (asymmetry 0.02) at Ho. That isn't given as a value, since the 4f electrons are frozen as a round shell, which leaves out their own gradient."]}, "run_times": {"this_property": ["Our DFT code, r²SCAN single point with electric field gradients (12 atoms, 160 k-points): 24 s on 4 vCPUs (Intel Xeon)."]}}